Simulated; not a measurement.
{"formula": "Rh2PdGa2", "space_group": "P4/mbm", "property": "electric field gradients and quadrupole couplings", "method": {"name": "r²SCAN", "program": "our DFT code", "known_error": "In our tests on 74 crystals, 83 quadrupole couplings of various elements lay typically 10% from the measured ones, and within 25% four times in five, though small ones can be far off."}, "notes": ["The gradients are for atoms at rest. Vzz is the tensor's principal value of largest size. A coupling is the size of eQVzz/h, for the isotope's tabulated quadrupole moment Q (Stone, IAEA, INDC(NDS)-0833, 2021).", "The gradient at Pd is what is left of large parts that cancel. In our repeats of gradients over 0.3 × 10²¹ V/m² that passed our other checks, our DFT code's and VASP's sizes differed by over a quarter at 3 of 36 sites of Pd and 12 of 55 of Pt."], "caution": "Some of these results are doubtful; see the notes after them.", "values": {"sites": {"Rh": {"Vzz_1e21_V_per_m2": -1.94, "asymmetry": 0.75}, "Pd": {"Vzz_1e21_V_per_m2": -4.47, "asymmetry": 0.0, "isotope": "105Pd", "quadrupole_coupling_size_MHz": 71.3, "highest_NQR_line_MHz": 21.4}, "Ga": {"Vzz_1e21_V_per_m2": -2.9, "asymmetry": 0.74, "Vzz_axis": "at right angles to c", "isotope": "69Ga", "quadrupole_coupling_size_MHz": 12.0, "highest_NQR_line_MHz": 6.51}}}, "structure": {"cell": {"a": 7.01, "c": 2.917}, "sites": [["Rh", "4g", 0.1494, 0.6494, 0], ["Pd", "2b", 0, 0, 0.5], ["Ga", "4h", 0.3517, 0.8517, 0.5]], "relaxed_in": "r²SCAN", "starting_structure": "a calculated one from the Alexandria database"}, "ground_state": {"method": "r²SCAN", "program": "our DFT code", "energy_above_hull_meV_per_atom": 78, "magnetic_order": "none"}, "notes_on_the_results": {"notes": ["By Löwdin's projections, Ga's p orbital along the axis of Vzz holds 0.73 electrons, and the two across it 0.71 each on average. These counts move charge from anions to cations, so they compare only between sites with like neighbours, and to about 0.03 electron. In our tests an imbalance of under 0.2 electron followed the gradient poorly.", "At Rh and Pd, a coarser mesh of k-points may change the gradient by up to a quarter, or by 0.04 × 10²¹ V/m² where it is small."]}, "run_times": {"this_property": ["Our DFT code, r²SCAN single point with electric field gradients (10 atoms, 2,754 k-points): 17 s on 16 vCPUs (AMD EPYC).", "Our DFT code, r²SCAN single point with electric field gradients (10 atoms, 1,274 k-points): 25 s on 4 vCPUs (AMD EPYC).", "Our DFT code, r²SCAN single point (10 atoms, 600 k-points): 35 s on 4 vCPUs (Intel Xeon).", "Together these used 8.5 vCPU-minutes."]}}